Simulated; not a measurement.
{"formula": "Bi2SbS4I", "space_group": "C2/m", "property": "Mössbauer parameters", "of": {"nucleus": "121Sb"}, "method": {"name": "r²SCAN+rVV10", "program": "dft", "known_error": "In our tests its isomer shifts missed 16 measured ones by 0.5 mm/s on average, and its quadrupole couplings missed 83 measured ones of various elements, three of them Sb's, by 10% in the median."}, "notes": ["The parameters are for atoms at rest. Velocities are for the γ ray of 37.13 keV. The coupling is eQVzz, for the ground level's tabulated quadrupole moment Q of −543 mb (Stone, IAEA, INDC(NDS)-0833, 2021).", "The isomer shift is against InSb, from the density at the nucleus by a straight line that is fitted to the measured shifts of 16 sites. In our tests that line put InSb itself at +0.47 mm/s, and not at zero. How well it ranks similar crystals hasn't been tested.", "Spin–orbit coupling is left out, which can move the gradients at and beside Bi, Sb and I. In our tests it moved some heavy elements' by next to nothing, and Bi's in Bi₂Se₃ by over half.", "The remaining notes are on the crystal's structure and ground state.", "The ground state's two gaps alone don't show whether spin–orbit coupling has inverted the bands.", "Without spin–orbit coupling, the gap in r²SCAN+rVV10 of a compound of Pb, Bi or Po can be far wider than the real one, as it is in PbTe and Bi₂Te₃.", "With spin–orbit coupling a gap in r²SCAN+rVV10 is usually too narrow, unless the bands are inverted, so it needn't be nearer the real one than the gap without."], "structure": {"cell": {"a": 12.906, "b": 3.971, "c": 9.054, "beta": 114.21}, "sites": [["Bi", "4i", 0.2152, 0, 0.7481], ["Sb", "2a", 0, 0, 0], ["S", "4i", 0.1665, 0, 0.3101], ["S", "4i", 0.3741, 0, 0.0593], ["I", "2d", 0, 0.5, 0.5]], "relaxed_in": "r²SCAN+rVV10", "starting_structure": "a calculated one from the Alexandria database"}, "values": {"sites": {"Sb": {"isomer_shift_mm_per_s": -8.64, "quadrupole_coupling_mm_per_s": 1.96, "Vzz_1e21_V_per_m2": -4.46, "asymmetry": 0.39, "Vzz_axis": "towards a neighbouring S"}}}, "ground_state": {"method": "r²SCAN+rVV10", "program": "dft", "energy_above_hull_meV_per_atom": 47, "magnetic_order": "none"}, "notes_on_the_results": {"notes": ["By Löwdin's projections, Sb's valence shell holds 1.94 s and 2.26 p electrons, of which the p orbital along the axis of Vzz holds 0.77 electrons, and the two across it 0.74 each on average. These counts move charge from anions to cations, so they compare only between sites with like neighbours, and to about 0.03 electron. In our tests an imbalance of under 0.2 electron followed the gradient poorly. In a few test crystals an s electron was worth about −19 mm/s of shift, and a p electron +1."]}, "run_times": {"this_property": ["r²SCAN+rVV10 single point with electric field gradients (8 atoms, 200 k-points): 35 s on 4 vCPUs (Intel Xeon).", "r²SCAN+rVV10 single point (8 atoms, 200 k-points): 16 s on 4 vCPUs (AMD EPYC).", "Together these used 3.4 vCPU-minutes."]}}